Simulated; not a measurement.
{"formula": "Ag3Mn(IO3)6", "space_group": "P-1", "property": "band gap", "method": {"name": "HSE06, without phonons or spin–orbit coupling, but for the values that name the coupling", "program": "dft", "known_error": "In our tests on 44 magnetic insulators of 3d metals, HSE06 missed the measured gap, mostly an edge of absorption, by 0.7 eV on average, and was usually too wide."}, "notes": ["The least direct gap is taken within one spin.", "HSE06's band edges were sought on its k-mesh, at points where the ground state's bands lie at or near their edges, and where its own levels pointed to a narrower gap. So a place that symmetry doesn't fix is usually taken from those bands, and is only rough.", "That is with the moments along c, and is only an estimate, since a magnet's band edges may be other states in the two methods.", "Coordinates of k are in the reciprocal axes of the conventional cell.", "The remaining notes are on the crystal's structure and ground state.", "r²SCAN can choose the wrong magnetic order, or give one to a crystal that really has none."], "caution": "The crystal's structure or ground state is in some doubt; see the notes after the results.", "structure": {"cell": {"a": 6.612, "b": 6.886, "c": 10.017, "alpha": 73.5, "beta": 72.42, "gamma": 81.81}, "sites": [["Ag", "1a", 0, 0, 0], ["Ag", "2i", 0.4274, 0.0394, 0.2037], ["Mn", "1h", 0.5, 0.5, 0.5], ["I", "2i", 0.1312, 0.5467, 0.2972], ["I", "2i", 0.1978, 0.9709, 0.602], ["I", "2i", 0.2774, 0.428, 0.8877], ["O", "2i", 0.0007, 0.6296, 0.0863], ["O", "2i", 0.0372, 0.1628, 0.3679], ["O", "2i", 0.1512, 0.8182, 0.2552], ["O", "2i", 0.2449, 0.4627, 0.4575], ["O", "2i", 0.2541, 0.8563, 0.7764], ["O", "2i", 0.349, 0.1693, 0.9715], ["O", "2i", 0.3504, 0.399, 0.7003], ["O", "2i", 0.3672, 0.472, 0.1665], ["O", "2i", 0.398, 0.8266, 0.4903]], "relaxed_in": "r²SCAN", "starting_structure": "a measured one from the Crystallography Open Database"}, "values": {"band_gap_eV": 2.44, "gap_type": "indirect", "valence_top_at": "near k = (0.24, 0.37, 0.57)", "conduction_bottom_at": "near k = (0.25, 0.04, −0.22)", "least_direct_gap_eV": 2.5, "least_direct_gap_at": "near k = (0.29, 0.35, −0.21)", "band_gap_with_spin_orbit_eV": 2.41}, "ground_state": {"method": "r²SCAN", "program": "dft", "energy_above_hull_meV_per_atom": 10, "band_gap_eV": 1.15, "band_gap_with_spin_orbit_eV": 1.13, "magnetic_order": "ferromagnetic", "kind_of_order_is_decided_in_this_method": false}, "notes_on_the_results": {"notes": ["Both edges belong to the majority spin.", "The gap with spin–orbit coupling is HSE06's, less the 0.03 eV that the coupling takes from the gap in r²SCAN on this structure.", "The remaining notes are on the crystal's structure and ground state.", "The magnetic order is undecided, since the lowest states are too close to rank with confidence."]}, "run_times": {"this_property": ["HSE06 single point with band energies (28 atoms, 18 k-points, bands at 9 k-points, spin-polarised): 92 s on 16 vCPUs (AMD EPYC)."]}}